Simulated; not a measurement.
{"formula": "Cs2PbNp2Se6", "space_group": "C2/m", "property": "Mössbauer parameters", "of": {"nucleus": "237Np"}, "method": {"name": "r²SCAN+rVV10", "program": "dft", "known_error": "In our tests its isomer shifts missed 6 measured ones by 6 mm/s on average, of a range of 92."}, "notes": ["The parameters are for atoms at rest. They are calculated with harder PAW data than usual. Velocities are for the γ ray of 59.54 keV. The coupling is eQVzz, for the ground level's tabulated quadrupole moment Q of +3886 mb (Stone, IAEA, INDC(NDS)-0833, 2021).", "The isomer shift is against NpAl₂, from the density at the nucleus by a straight line that is fitted to the measured shifts of 6 sites. So few sites, of which only one is in a metal, make the known error itself unsure. The one of Np(VI) was missed by 16 mm/s when it was left out of the fit. We haven't compared this nucleus's calculated couplings with measured ones.", "Spin–orbit coupling is left out, which can move the gradients at and beside Pb and Np. In our tests it moved some heavy elements' by next to nothing, and Bi's in Bi₂Se₃ by over half.", "The gradients are those of the magnetic state, whose order, uneven filling of the orbitals or slight distortion can give a site a gradient or an asymmetry that the structure's symmetry forbids.", "The remaining notes are on the crystal's structure and ground state.", "A partly filled 5f shell has several states in r²SCAN, and a calculation can end in one that is up to 0.1 eV per atom above the lowest, with another gap and another ranking of the magnetic orders.", "The ground state's moments on neptunium are the spins alone, without the orbital moments that spin–orbit coupling brings. The real moments on neptunium, and their order, may be quite different, or they may vanish.", "r²SCAN puts the filled 5f levels of neptunium too high and the empty ones too low, so the real gap may be much wider than r²SCAN's. The ground state leaves out spin–orbit coupling, which may narrow or close its gap.", "r²SCAN+rVV10 can choose the wrong magnetic order, or give one to a crystal that really has none."], "structure": {"cell": {"a": 7.349, "b": 12.794, "c": 8.69, "beta": 104.97}, "sites": [["Cs", "4g", 0, 0.1574, 0], ["Pb", "2c", 0, 0, 0.5], ["Np", "4h", 0, 0.334, 0.5], ["Se", "4i", 0.3028, 0, 0.312], ["Se", "8j", 0.2351, 0.1794, 0.6858]], "relaxed_in": "r²SCAN+rVV10", "starting_structure": "a calculated one from the Alexandria database"}, "values": {"sites": {"Np": {"isomer_shift_mm_per_s": 1, "quadrupole_coupling_mm_per_s": null}}}, "ground_state": {"method": "r²SCAN+rVV10", "program": "dft", "energy_above_hull_meV_per_atom": 0, "magnetic_order": "antiferromagnetic"}, "notes_on_the_results": {"notes": ["At Np the calculation gives a quadrupole coupling eQVzz of +19.35 mm/s, from Vzz = +9.9 at 48° to its shortest bond (to Se) and η = 0.20 to 0.28, with Vzz in 10²¹ V/m².", "No quadrupole coupling is given as a value, since the f shell may be partly filled, and this calculation can't be relied on for which of its orbitals are filled.", "No hyperfine field is given, since at Np it usually comes mostly from the 5f electrons' orbital moment, which needs spin–orbit coupling."]}, "run_times": {"this_property": ["r²SCAN+rVV10 single point with electric field gradients (44 atoms, 30 k-points, spin-polarised, 800 eV cutoff): 24 min on 32 vCPUs (Intel Xeon)."]}}